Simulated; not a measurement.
{"material": "amorphous SiO₂/largely crystalline HfO₂ with an oxide layer of Ra, at 3.6×10¹⁴ cations/cm²", "family": "thinner and thicker dipole layers between amorphous silica and largely crystalline hafnia", "design": {"dopant": "Ra", "codopant": null, "share": 50, "cations": 4}, "added_cations_1e14_per_cm2": {"Ra": 3.63}, "method": "Learned potentials made this structure. NEP89 quenched the two films, and PET-MAD relaxed them, and then, with every mass set to 25 u, melted the middle of the stack at 5000 K, held it at 3200 K for 4.5 ps, cooled it to 1400 K in 9 ps and then to 100 K, and relaxed it. r²SCAN at 500 eV (PAW, Γ point, dipole correction) then relaxed it for up to 12 steps, towards 0.12 eV/Å. Atoms tagged 0 stayed where the potentials put them, and those tagged 2 moved as one body. The undoped stacks' and crystalline oxides' values were calculated beforehand in the DFT code, with the same PAW files. A threshold shift is the vacuum step of a blank, which is the same stack with a layer of HfO₂, less this stack's. The blank's layer has as many cations as this one. What HSE06 adds to the blank is taken from a blank with eight. No cell was tested for whether bonds still join the silica to the hafnia.", "check_against_measurements": "At this dose the method failed its check. With La, Al and Y, mean shifts from the blank were 0.165 V off, where predicting no shift gives 0.166, though the three came out in the measured order. From the stack with no layer, which wasn't the check's zero, they were 0.05 V off. The measured values were interpolated or scaled from other doses, and the other elements and quantities are unchecked at this one. No measured shift was compared for Ra.", "limits": "There is no silicon channel, gate metal or fixed charge, and the layer was put at the interface by hand. The potentials have no explicit long-range electrostatics. PET-MAD's energies favour large dipoles more than r²SCAN's do, so it probably exaggerates differences between layers. The slab's free faces can set its gap. The melt's height is fixed by an assumed volume for each oxide, which the added thickness mostly repeats.", "note": "This is one small glass. Its step scatters from glass to glass by 0.6 to 1.2 V, depending on the layer, so only the mean of many is a prediction. A state's shares are as the DFT code divides it among the atoms, and another division would give other shares.", "zero_of_the_shifts": "The blank only adds HfO₂ to HfO₂, which should shift nothing, yet its vacuum step lies 0.21 ± 0.05 V from that of the stack with no layer, for an unknown cause. So the zero of these shifts is unsure by about that much, and those from the blank were mostly more negative than the measured ones.", "threshold_shift_of_all_cells_V": {"mean": -0.875, "standard_error": 0.082, "cells": 128, "mean_from_the_stack_with_no_layer": -0.662}, "r2SCAN": {"vacuum_step_hafnia_less_silica_eV": -0.792, "slab_gap_eV": 3.236, "highest_filled_state_shares": {"Si": 0.02, "O": 0.92, "Hf": 0.0, "Ra": 0.05}, "lowest_empty_state_shares": {"Si": 0.0, "O": 0.45, "Hf": 0.55, "Ra": 0.0}, "threshold_shift_V": -1.377, "largest_force_left_eV_per_angstrom": 0.118, "dopants": {"Ra": {"effective_coordination_number": 5.43, "oxygen_bond_angstrom": 2.742, "share_of_its_oxygens_on_Si": 0.42, "share_of_its_oxygens_on_Hf": 0.63}}, "Si_O_Si_bridges": 44, "oxygens_on_one_Si": 7, "O_O_bonds": 0}, "structure_from_the_learned_potentials": {"cell_angstrom": [10.5, 10.5, 29.0], "elements": "Si Si O O Si O Si O Si Si O O O O O O Si O O Si O O Si O O O O O Si O O O O Si O O Si Si O O Si O Si Si O O Si Si O O O O O O Si O O O O O O O Si O O Si O Si Si O O Si O O O O O O Hf O Hf O O O Hf O O O O O O O Hf O O Hf O O O Hf O Hf Hf Hf Hf O Hf O Hf Hf O Hf O O O O O Hf O O Hf Hf O O Hf Hf O O O O O O O O O Hf Hf O O O Hf O Hf Hf O O Ra Ra Ra Ra O O", "tags": "01010000111000011101111001001111111001100001110001010110001110011110111022211112211121111122122211112122122121122121211221212111121112221121111211111111", "positions_angstrom": [[4.026, 0.804, 6.318], [8.227, 2.599, 12.174], [7.85, 9.579, 5.472], [8.047, 5.59, 10.044], [6.425, 9.243, 6.229], [7.815, 1.216, 8.685], [9.622, 6.257, 6.147], [5.628, 2.714, 8.965], [4.942, 7.908, 10.972], [2.702, 2.467, 10.841], [2.156, 5.592, 11.996], [0.784, 2.546, 5.627], [5.471, 4.987, 5.678], [0.204, 5.222, 5.446], [9.85, 6.064, 7.765], [6.256, 7.5, 10.095], [6.803, 1.942, 9.741], [2.151, 9.763, 9.609], [6.724, 6.075, 7.739], [6.686, 6.114, 9.372], [10.316, 4.456, 9.871], [3.519, 3.738, 10.291], [2.303, 4.207, 12.972], [9.876, 7.841, 5.8], [8.093, 5.905, 5.637], [4.709, 9.463, 10.594], [2.8, 4.302, 5.566], [1.184, 4.244, 7.639], [9.231, 4.97, 10.931], [6.22, 0.957, 10.888], [1.584, 6.209, 9.312], [1.937, 1.882, 9.548], [8.747, 1.013, 12.148], [4.684, 3.992, 9.236], [5.556, 5.122, 9.917], [3.598, 0.368, 7.851], [8.024, 10.09, 8.595], [2.206, 6.552, 10.74], [4.894, 7.698, 12.564], [4.524, 2.376, 6.162], [1.084, 0.961, 5.93], [5.212, 10.276, 5.845], [9.383, 9.387, 6.041], [10.35, 7.57, 12.399], [1.276, 4.339, 14.194], [3.684, 1.301, 11.36], [1.238, 4.073, 6.027], [2.177, 0.593, 8.64], [4.113, 4.438, 7.818], [7.444, 2.836, 13.508], [6.049, 7.687, 5.831], [3.606, 7.188, 10.376], [2.629, 0.649, 5.449], [8.41, 9.67, 10.108], [9.241, 10.174, 11.39], [6.734, 9.429, 7.831], [9.28, 9.691, 7.646], [1.032, 0.646, 7.518], [7.656, 2.94, 10.67], [1.716, 3.002, 11.969], [1.063, 7.865, 11.169], [10.432, 10.447, 5.348], [4.257, 4.004, 6.261], [9.291, 8.835, 12.336], [9.29, 3.856, 12.125], [1.616, 9.505, 11.089], [0.319, 10.456, 11.179], [0.467, 5.274, 8.659], [4.902, 0.259, 11.514], [9.665, 6.248, 11.843], [2.432, 9.477, 12.459], [6.55, 6.152, 6.144], [5.44, 10.003, 22.84], [7.906, 8.584, 21.497], [2.891, 10.127, 22.953], [6.681, 6.78, 19.358], [1.708, 5.308, 17.026], [0.145, 1.372, 20.911], [2.532, 10.274, 17.115], [10.414, 10.154, 22.996], [9.742, 1.58, 22.643], [3.379, 7.37, 15.206], [0.11, 8.432, 20.866], [1.378, 3.116, 19.262], [9.509, 4.918, 22.51], [8.567, 8.572, 18.694], [3.965, 0.905, 17.798], [9.673, 6.368, 18.27], [5.339, 8.514, 20.756], [0.189, 5.021, 20.807], [3.002, 6.784, 22.881], [7.93, 4.732, 21.326], [5.234, 1.8, 18.963], [0.506, 3.243, 22.79], [8.375, 6.61, 22.971], [6.662, 10.188, 21.27], [4.3, 3.514, 18.489], [3.521, 8.739, 18.035], [5.296, 5.271, 20.853], [2.721, 7.05, 17.021], [5.47, 1.528, 21.034], [5.304, 8.323, 18.722], [4.145, 8.466, 22.391], [1.835, 3.239, 21.264], [7.857, 10.309, 17.689], [2.658, 8.493, 20.977], [1.547, 10.19, 21.347], [6.6, 1.843, 17.409], [4.197, 1.28, 22.644], [0.22, 1.437, 18.633], [9.92, 10.212, 17.598], [9.567, 8.259, 22.548], [0.315, 6.67, 22.852], [6.27, 10.321, 19.223], [2.736, 5.031, 21.036], [7.877, 0.143, 15.783], [5.723, 1.97, 23.652], [5.535, 5.004, 18.874], [1.327, 10.21, 19.217], [8.593, 3.19, 23.352], [6.871, 6.558, 21.453], [0.575, 4.978, 18.658], [7.981, 1.1, 21.922], [8.698, 1.429, 18.886], [4.265, 5.167, 22.545], [7.914, 6.999, 17.482], [6.684, 3.32, 19.61], [8.703, 7.389, 15.801], [1.518, 6.838, 19.163], [3.421, 3.244, 22.714], [1.29, 1.353, 16.907], [7.122, 4.953, 17.437], [4.467, 6.44, 17.963], [5.494, 6.996, 22.828], [2.675, 1.375, 21.122], [1.628, 6.694, 21.283], [7.936, 3.156, 18.109], [1.227, 8.471, 16.936], [5.953, 4.523, 23.332], [9.86, 3.552, 17.709], [3.726, 8.791, 13.838], [6.527, 8.602, 17.214], [0.072, 8.448, 18.665], [6.782, 3.037, 22.412], [3.234, 10.17, 15.27], [0.432, 7.442, 13.834], [10.107, 9.746, 14.956], [9.545, 5.152, 14.73], [2.907, 3.29, 15.98], [5.915, 1.466, 14.825], [5.043, 10.328, 13.065], [3.728, 3.785, 13.523]]}, "structure_after_r2SCAN": {"cell_angstrom": [10.5, 10.5, 29.0], "elements": "Si Si O O Si O Si O Si Si O O O O O O Si O O Si O O Si O O O O O Si O O O O Si O O Si Si O O Si O Si Si O O Si Si O O O O O O Si O O O O O O O Si O O Si O Si Si O O Si O O O O O O Hf O Hf O O O Hf O O O O O O O Hf O O Hf O O O Hf O Hf Hf Hf Hf O Hf O Hf Hf O Hf O O O O O Hf O O Hf Hf O O Hf Hf O O O O O O O O O Hf Hf O O O Hf O Hf Hf O O Ra Ra Ra Ra O O", "tags": "01010000111000011101111001001111111001100001110001010110001110011110111022211112211121111122122211112122122121122121211221212111121112221121111211111111", "positions_angstrom": [[4.026, 0.804, 6.318], [8.186, 2.701, 12.152], [7.85, 9.579, 5.472], [8.049, 5.687, 10.045], [6.425, 9.243, 6.229], [7.815, 1.216, 8.685], [9.622, 6.257, 6.147], [5.628, 2.714, 8.965], [4.876, 7.966, 11.068], [2.7, 2.512, 10.848], [2.008, 5.602, 11.972], [0.784, 2.546, 5.627], [5.471, 4.987, 5.678], [0.204, 5.222, 5.446], [9.85, 6.064, 7.765], [6.175, 7.508, 10.17], [6.821, 1.964, 9.733], [2.17, 9.763, 9.599], [6.724, 6.075, 7.739], [6.66, 6.16, 9.393], [10.303, 4.519, 9.903], [3.49, 3.79, 10.271], [2.143, 4.252, 13.004], [9.876, 7.841, 5.8], [8.093, 5.905, 5.637], [4.679, 9.522, 10.667], [2.8, 4.302, 5.566], [1.184, 4.244, 7.639], [9.227, 5.087, 10.964], [6.266, 0.956, 10.86], [1.553, 6.265, 9.304], [1.962, 1.885, 9.55], [8.777, 1.131, 12.106], [4.686, 3.996, 9.24], [5.567, 5.119, 9.916], [3.598, 0.368, 7.851], [8.024, 10.09, 8.595], [2.143, 6.596, 10.759], [4.762, 7.864, 12.673], [4.524, 2.376, 6.162], [1.084, 0.961, 5.93], [5.212, 10.276, 5.845], [9.383, 9.387, 6.041], [10.336, 7.696, 12.442], [1.066, 4.417, 14.169], [3.747, 1.405, 11.35], [1.238, 4.073, 6.027], [2.177, 0.593, 8.64], [4.113, 4.438, 7.818], [7.286, 2.917, 13.403], [6.049, 7.687, 5.831], [3.564, 7.216, 10.457], [2.629, 0.649, 5.449], [8.382, 9.682, 10.114], [9.226, 10.27, 11.365], [6.734, 9.429, 7.831], [9.28, 9.691, 7.646], [1.032, 0.646, 7.518], [7.672, 2.997, 10.612], [1.699, 3.007, 11.98], [1.058, 7.945, 11.206], [10.432, 10.447, 5.348], [4.257, 4.004, 6.261], [9.301, 8.978, 12.362], [9.221, 3.985, 12.156], [1.59, 9.579, 11.077], [0.284, 10.518, 11.032], [0.467, 5.274, 8.659], [4.94, 0.343, 11.538], [9.635, 6.392, 11.851], [2.369, 9.67, 12.464], [6.55, 6.152, 6.144], [5.274, 10.944, 22.946], [7.739, 9.524, 21.604], [2.724, 11.067, 23.06], [6.571, 7.663, 19.488], [1.54, 6.196, 17.146], [-0.012, 2.318, 21.031], [2.468, 11.107, 17.027], [10.247, 11.095, 23.103], [9.575, 2.52, 22.75], [3.367, 7.94, 15.425], [-0.066, 9.34, 20.969], [1.216, 4.036, 19.365], [9.342, 5.858, 22.617], [8.449, 9.462, 18.719], [3.949, 1.798, 17.626], [9.549, 7.305, 18.41], [5.175, 9.442, 20.865], [0.027, 5.959, 20.918], [2.835, 7.725, 22.987], [7.763, 5.672, 21.433], [5.12, 2.642, 18.965], [0.339, 4.184, 22.896], [8.208, 7.55, 23.078], [6.495, 11.129, 21.377], [4.186, 4.378, 18.636], [3.438, 9.675, 18.105], [5.16, 6.154, 20.984], [2.588, 7.894, 17.233], [5.303, 2.468, 21.141], [5.198, 9.206, 18.827], [3.978, 9.407, 22.498], [1.668, 4.18, 21.371], [7.778, 11.192, 17.738], [2.491, 9.434, 21.084], [1.38, 11.13, 21.453], [6.501, 2.728, 17.428], [4.03, 2.22, 22.751], [0.154, 2.313, 18.673], [9.84, 11.096, 17.643], [9.4, 9.199, 22.655], [0.148, 7.61, 22.959], [6.146, 11.22, 19.316], [2.569, 5.972, 21.143], [7.752, 0.834, 15.857], [5.556, 2.911, 23.758], [5.422, 5.868, 19.019], [1.181, 11.12, 19.354], [8.426, 4.13, 23.459], [6.704, 7.499, 21.56], [0.408, 5.888, 18.748], [7.814, 2.04, 22.029], [8.629, 2.33, 18.926], [4.098, 6.108, 22.652], [7.787, 7.818, 17.549], [6.581, 4.16, 19.7], [8.532, 7.927, 15.821], [1.403, 7.758, 19.266], [3.255, 4.184, 22.821], [1.27, 2.219, 17.004], [6.95, 5.83, 17.566], [4.302, 7.327, 18.225], [5.327, 7.936, 22.934], [2.508, 2.316, 21.229], [1.462, 7.634, 21.389], [7.807, 4.018, 18.183], [1.135, 9.336, 17.024], [5.787, 5.463, 23.438], [9.708, 4.5, 17.748], [3.686, 9.165, 13.893], [6.4, 9.401, 17.306], [-0.051, 9.376, 18.754], [6.616, 3.977, 22.519], [3.118, 10.712, 15.21], [0.391, 7.611, 13.887], [9.847, 10.101, 14.948], [9.402, 5.495, 14.825], [2.853, 4.213, 16.156], [5.5, 1.993, 14.862], [5.085, 10.512, 13.112], [3.593, 3.976, 13.602]]}, "run_times": ["melt and quench of 2 cells with the learned potential PET-MAD, 64 runs (152 atoms): 1,861 to 4,522 s each on 4 vCPUs (AMD EPYC, Intel Xeon).", "r²SCAN relaxation, 128 runs (152 atoms): 225 to 1,373 s each on 16 vCPUs (AMD EPYC, Intel Xeon).", "HSE06 single point, 4 runs (152 atoms): 377 to 443 s each on 16 vCPUs (AMD EPYC)."]}